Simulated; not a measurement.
{"formula": "TaCrGe", "space_group": "Pnma", "property": "electric field gradients and quadrupole couplings", "method": {"name": "r²SCAN", "program": "dft", "known_error": "In our tests on 74 crystals, none a known magnet or with a U, 83 quadrupole couplings lay typically 10% from the measured ones, but small ones can be far off, and in four salts with nearly degenerate d orbitals Fe's Mössbauer splittings were mostly 1.6 to 3 times too large."}, "notes": ["The gradients are for atoms at rest. Vzz is the tensor's principal value of largest size. A coupling is the size of eQVzz/h, for the isotope's tabulated quadrupole moment Q (Stone, IAEA, INDC(NDS)-0833, 2021).", "Spin–orbit coupling is left out, which can move the gradients at and beside Ta. In our tests it moved some heavy elements' by next to nothing, and Bi's in Bi₂Se₃ by over half.", "The gradients are those of the magnetic state, whose order, uneven filling of the orbitals or slight distortion can give a site a gradient or an asymmetry that the structure's symmetry forbids. Where it makes a site's atoms differ, the largest is given. An NQR line leaves out the hyperfine field of that order, which would split it.", "The remaining notes are on the crystal's structure and ground state.", "r²SCAN can give a metal moments that are too large, or that the real one lacks, and can choose the wrong order.", "r²SCAN's large moments on Cr made several metals' volumes over 5% too large in our tests."], "caution": "Some of these results are doubtful; see the notes after them.", "values": {"sites": {"Ta": {"Vzz_1e21_V_per_m2": 9.05, "asymmetry": 0.67, "isotope": "181Ta", "quadrupole_coupling_size_MHz": 694, "highest_NQR_line_MHz": 142}, "Cr": {"Vzz_1e21_V_per_m2": 2.37, "asymmetry": 0.22, "Vzz_axis": "at 52° to its shortest bond (to Ge)", "isotope": "53Cr", "quadrupole_coupling_size_MHz": 8.61, "highest_NQR_line_MHz": 4.34}, "Ge": {"Vzz_1e21_V_per_m2": -1.75, "asymmetry": 0.73, "isotope": "73Ge", "quadrupole_coupling_size_MHz": 8.28, "highest_NQR_line_MHz": 1.32}}}, "structure": {"cell": {"a": 6.344, "b": 3.753, "c": 7.67}, "sites": [["Ta", "4c", 0.0353, 0.25, 0.1735], ["Cr", "4c", 0.1382, 0.25, 0.5553], ["Ge", "4c", 0.2568, 0.25, 0.864]], "relaxed_in": "r²SCAN", "starting_structure": "a calculated one from the Alexandria database"}, "ground_state": {"method": "r²SCAN", "program": "dft", "energy_above_hull_meV_per_atom": 0, "magnetic_order": "antiferromagnetic"}, "notes_on_the_results": {"notes": ["By Löwdin's projections, Cr's d orbitals hold 5.11 electrons, and dxy + dx²−y² − (dxz + dyz)/2 − dz² is +0.09, with z along the axis of Vzz. These counts move charge from anions to cations, so they compare only between sites with like neighbours, and to about 0.03 electron. A positive imbalance makes Vzz more positive, but uneven p orbitals, which aren't counted, often outweigh it.", "At Ta and Ge, a coarser mesh of k-points may change the gradient by up to a quarter, or by 0.04 × 10²¹ V/m² where it is small."]}, "run_times": {"this_property": ["r²SCAN single point with electric field gradients, 2 runs (12 atoms, spin-polarised): 67 s (480 k-points) and 3.4 min (1,008 k-points) on 16 vCPUs (Intel Xeon).", "r²SCAN single point (12 atoms, 480 k-points, spin-polarised): 91 s on 16 vCPUs (Intel Xeon).", "Together these used 97 vCPU-minutes."]}}